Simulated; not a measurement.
{"formula": "Ag5CrCl8", "space_group": "Cmmm", "property": "relaxed structure and formation energy", "method": {"name": "r²SCAN+U (U = 1 eV on Cr)", "program": "dft", "known_error": "On oxides and halides with a U in our tests, it missed measured formation enthalpies by 0.03 eV per atom and volumes by 1% on average. Its competing phases and elements may have used any of our builds. Put on one zero, their energies agreed within 0.13 meV per atom in nine of ten, but about one magnetic run in fifty ended in another state."}, "notes": ["A learned potential took the relaxation's first steps, and DFT finished it. No distortion of lower symmetry was looked for, except any that an order of spins or orbitals brings, so the crystal may be unstable against one.", "The hull is built from a list of measured and predicted phases of these elements, in the same method. Most of those were relaxed by a learned potential and then loosely by DFT, which in a few left the potential's cell as it was.", "The energies of the metals with a U, and of O₂, F₂ and Cl₂, each have a shift that is fitted to measured formation enthalpies.", "A label such as Ag1 counts that element's sites, in the structure's order.", "The formation energy is relative to fcc Ag, Cr's fitted energy and Cl₂'s fitted energy.", "Our list of phases has no other structure of this formula, so none was compared.", "Its gap is called direct or indirect in the zone of the magnetic cell, which is twice as large as the crystal's primitive cell and folds its bands.", "In our tests on five chlorides and bromides, the gap in r²SCAN with a U was up to 1.5 eV too narrow.", "r²SCAN+U can choose the wrong magnetic order, or give one to a crystal that really has none."], "caution": "Some of these results are doubtful; see the notes after them.", "values": {"formation_energy_eV_per_atom": -0.842, "energy_above_hull_meV_per_atom": 14, "band_gap_eV": 1.36, "gap_is_direct": true, "least_direct_gap_eV": 1.36, "density_g_per_cm3": 4.4, "volume_Å3_per_atom": 23.61, "magnetic_order": "antiferromagnetic", "kind_of_order_is_decided_in_this_method": false, "net_moment_μB_per_formula_unit": 0.0, "dimensions_of_bonding": 3, "is_polar": false, "nearest_neighbours_Å": {"Cr–Cl": 2.37, "Ag–Cl": 2.69}, "neighbours": {"Ag1": "6 Cl (2 at 2.69 and 4 at 2.84 Å) [AgCl₆ octahedron, angles 73 to 107°]", "Ag2": "6 Cl (2 at 2.71, 2 at 2.73 and 2 at 2.85 Å) [AgCl₆ octahedron, angles 74 to 100°]", "Cr": "6 Cl (4 at 2.37 and 2 at 2.38 Å) [CrCl₆ octahedron]", "Cl1": "5 Ag (1 at 2.69 and 4 at 2.71 Å)", "Cl2": "1 Cr at 2.38 Å and 4 Ag at 2.85 Å", "Cl3": "1 Cr at 2.37 Å and 3 Ag (2 at 2.73 and 1 at 2.84 Å)"}, "shortest_distances_of_other_pairs_Å": {"Ag–Ag": 3.78, "Ag–Cr": 3.91}, "lowest_mixture_of_other_formulas": [{"formula": "AgCl", "space_group": "Fm-3m", "share_of_atoms": 0.714, "formation_energy_eV_per_atom": -0.63, "structure_is_from": "the Materials Project"}, {"formula": "CrCl3", "space_group": "R-3", "share_of_atoms": 0.286, "formation_energy_eV_per_atom": -1.42, "structure_is_from": "the Materials Project"}], "energy_above_that_mixture_meV_per_atom": 14}, "structure": {"cell": {"a": 7.765, "b": 10.767, "c": 7.906}, "sites": [["Ag", "2a", 0, 0, 0], ["Ag", "8m", 0.25, 0.25, 0.2392], ["Cr", "2d", 0, 0, 0.5], ["Cl", "4i", 0, 0.2501, 0], ["Cl", "4j", 0, 0.2212, 0.5], ["Cl", "8o", 0.2177, 0, 0.2892]], "relaxed_in": "r²SCAN+U (U = 1 eV on Cr)", "before_relaxation": {"source": "a calculated one, made by putting other elements into a structure from the Materials Project or the Crystallography Open Database and relaxing it with the learned potential PET-OMat", "space_group": "Cmmm", "cell": {"a": 7.871, "b": 11.007, "c": 7.916}, "sites": [["Ag", "2a", 0, 0, 0], ["Ag", "8m", 0.25, 0.25, 0.2404], ["Cr", "2d", 0, 0, 0.5], ["Cl", "4i", 0, 0.2452, 0], ["Cl", "4j", 0, 0.2155, 0.5], ["Cl", "8o", 0.2147, 0, 0.2901]]}}, "notes_on_the_results": {"notes": ["The lowest orders that were compared lie within 1 meV per magnetic atom of each other, so in this method the crystal would order only below about 10 K, if at all, unless other pairs of spins couple more strongly.", "Through its 6 Cl, Ag1 shares edges with 8 Ag and 2 Cr. Through its 6 Cl, Ag2 shares edges with 6 Ag and 2 Cr, and corners with 6 Ag (Ag–Cl–Ag 160 to 180°). Through its 6 Cl, Cr shares edges with 10 Ag.", "The magnetic order is undecided, since the lowest states are too close to rank with confidence.", "The gap depends on the order: in r²SCAN+U and on the same k-points, another state, with a net moment of 3.0 μB per formula unit, has a gap that is 0.06 eV narrower.", "Occupations of the d shells' natural orbitals, out of 1 for each spin, with U = 1 eV on Cr: Cr, majority 0.99 × 2, 0.98, 0.38, 0.37 and minority 0.25 × 2, 0.08, 0.07 × 2."]}, "run_times": {"relaxation_and_ground_state": ["r²SCAN+U single point, 10 runs: from 8 s (14 atoms, 3×3×3 k-mesh, light settings) to 57 s (28 atoms, 12 k-points, spin-polarised, light settings) on 4 vCPUs (Intel Xeon), summing to 5.0 min.", "r²SCAN+U single point, 5 runs (spin-polarised): from 13 s (28 atoms, 16 k-points, light settings) to 34 s (28 atoms, 72 k-points) on 16 vCPUs (Intel Xeon), summing to 1.8 min.", "r²SCAN+U relaxation (14 atoms, 32 k-points, spin-polarised, 7 steps): 18 s on 16 vCPUs (Intel Xeon).", "r²SCAN+U single point with band energies, 2 runs (28 atoms, 72 k-points, spin-polarised): 76 s (bands at 15 k-points) and 98 s (bands at 35 k-points) on 16 vCPUs (Intel Xeon).", "Together these used 1.7 vCPU-hours."]}}